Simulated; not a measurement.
{"formula": "C22H36CoN6O12", "space_group": "P-1", "property": "Bader charges", "method": {"name": "r²SCAN+rVV10, with Bader's analysis of the density", "program": "our DFT code", "known_error": "In our tests on over 100 crystals, our DFT code's and VASP's mean charges of an element differed by 0.01 e in the median, and by about 0.3 e at most, in perchlorates, where our DFT code's match a calculation with all the electrons."}, "notes": ["Sites are numbered by element in the order of the structure's list, and are given only where an element's atoms differ by 0.05 e or more.", "A Bader charge is not an oxidation state: in a salt it's usually smaller, and in an alloy it also counts how the atoms share the space.", "Our own script averages the atoms' charges, and gives any maximum of the density on a bond between two like atoms of a non-metal or metalloid to those atoms.", "The remaining notes are on the crystal's structure and ground state.", "Without a U, the gap in r²SCAN+rVV10 of a compound with moments on an open d shell can be several times too narrow.", "r²SCAN+rVV10 can choose the wrong magnetic order, or give one to a crystal that really has none."], "caution": "The crystal's structure or ground state is in some doubt; see the notes after the results.", "values": {"mean_charges_e": {"N": -1.33, "H": 0.17, "Co": 1.42, "C": 0.7, "O": -1.25}, "charges_of_unlike_sites_e": {"N1": -1.31, "N2": -1.36, "N3": -1.31, "H1": 0.02, "H2": 0.66, "H3": 0.05, "H4": 0.02, "H5": 0.0, "H6": 0.05, "H7": 0.07, "H8": 0.0, "H9": 0.05, "H10": 0.64, "H11": 0.07, "H12": 0.0, "H13": 0.63, "H14": 0.57, "H15": 0.09, "H16": 0.04, "H17": 0.05, "H18": 0.05, "C1": 1.69, "C2": 0.46, "C3": 0.03, "C4": 0.33, "C5": -0.01, "C6": 0.44, "C7": 1.1, "C8": 1.77, "C9": 0.04, "C10": 0.33, "C11": 1.51}, "mean_basin_volumes_Å3": {"N": 12.2, "H": 5.3, "Co": 9.7, "C": 7.5, "O": 16.9}}, "structure": {"cell": {"a": 7.074, "b": 9.198, "c": 10.976, "alpha": 75.36, "beta": 84.54, "gamma": 68.43}, "sites": [["N", "2i", 0.1409, 0.7531, 0.0466], ["N", "2i", 0.3094, 0.493, 0.1051], ["N", "2i", 0.3815, 0.0171, 0.6297], ["H", "2i", 0.0097, 0.6431, 0.3414], ["H", "2i", 0.0736, 0.5986, 0.7761], ["H", "2i", 0.0641, 0.0929, 0.6303], ["H", "2i", 0.101, 0.5648, 0.5645], ["H", "2i", 0.198, 0.7174, 0.4947], ["H", "2i", 0.18, 0.1067, 0.4783], ["H", "2i", 0.1934, 0.9156, 0.5773], ["H", "2i", 0.2051, 0.4549, 0.3661], ["H", "2i", 0.2565, 0.7789, 0.2558], ["H", "2i", 0.3105, 0.1019, 0.9383], ["H", "2i", 0.3239, 0.2415, 0.6705], ["H", "2i", 0.3609, 0.515, 0.5296], ["H", "2i", 0.3926, 0.9134, 0.9551], ["H", "2i", 0.4032, 0.3842, 0.1622], ["H", "2i", 0.3798, 0.115, 0.2509], ["H", "2i", 0.4265, 0.2224, 0.5176], ["H", "2i", 0.4578, 0.5899, 0.2819], ["H", "2i", 0.4172, 0.8758, 0.3469], ["Co", "1a", 0, 0, 0], ["C", "2i", 0.0143, 0.7877, 0.8409], ["C", "2i", 0.1299, 0.6828, 0.9527], ["C", "2i", 0.1704, 0.5812, 0.366], ["C", "2i", 0.1936, 0.0345, 0.575], ["C", "2i", 0.2097, 0.5954, 0.4955], ["C", "2i", 0.2348, 0.5188, 0.9884], ["C", "2i", 0.251, 0.6352, 0.1378], ["C", "2i", 0.2641, 0.3893, 0.924], ["C", "2i", 0.2952, 0.651, 0.2618], ["C", "2i", 0.4302, 0.1601, 0.6168], ["C", "2i", 0.4875, 0.8804, 0.7081], ["O", "2i", 0.0077, 0.2751, 0.248], ["O", "2i", 0.0632, 0.0656, 0.165], ["O", "2i", 0.1832, 0.4306, 0.8165], ["O", "2i", 0.2774, 0.0115, 0.9242], ["O", "2i", 0.3638, 0.2473, 0.9803], ["O", "2i", 0.446, 0.7561, 0.7327]], "relaxed_in": "r²SCAN+rVV10", "starting_structure": "a measured one from the Crystallography Open Database"}, "ground_state": {"method": "r²SCAN+rVV10", "program": "our DFT code", "energy_above_hull_meV_per_atom": 123, "magnetic_order": "ferromagnetic", "kind_of_order_is_decided_in_this_method": false}, "notes_on_the_results": {"notes": ["The remaining notes are on the crystal's structure and ground state.", "Its volume ends 8% smaller than in the measured structure from which it began. The calculation leaves out thermal and zero-point expansion.", "The magnetic order is undecided, since the lowest states are too close to rank with confidence. The spins lie 7.1 Å or more apart and hardly couple, so they would be paramagnetic at all but the lowest temperatures."]}, "run_times": {"this_property": ["Our DFT code, r²SCAN+rVV10 single point with Bader charges (77 atoms, 72 k-points, spin-polarised): 7.1 min on 16 vCPUs (Intel Xeon)."]}}